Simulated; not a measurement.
{"formula": "Sr6RhIr", "space_group": "Amm2", "property": "plasma frequency and Fermi velocity", "method": {"name": "r²SCAN+rVV10", "program": "The DFT code and BoltzTraP2 26.3.1", "known_error": "In our tests on 28 metals, its plasma frequencies missed the measured ones by 13% in the median and were mostly too high, most of all in the magnets Fe and FeSn, at 1.7 and 2.6 times the measured."}, "notes": ["BoltzTraP2 interpolated the bands from 344 irreducible k-points. The sums over the Fermi surface are at 300 K, without spin–orbit coupling. The plasma frequency is Drude's, unscreened. All electrons are taken to have one mean free path λ, which isn't calculated. Correlations that make electrons heavier are left out."], "values": {"plasma_frequency_eV": 2.57, "rms_fermi_velocity_1e5_m_per_s": 3.81, "resistivity_times_mean_free_path_1e-16_ohm_m2": 29.8, "lowest_plasma_frequency_eV": 2.05, "highest_plasma_frequency_eV": 3.08, "resistivity_times_mean_free_path_along_best_axis_1e-16_ohm_m2": 20.7, "resistivity_times_mean_free_path_along_worst_axis_1e-16_ohm_m2": 45.3}, "structure": {"cell": {"a": 9.902, "b": 4.255, "c": 13.741}, "sites": [["Sr", "2a", 0, 0, 0], ["Sr", "2b", 0.5, 0, 0.1767], ["Sr", "4c", 0.1805, 0, 0.7409], ["Sr", "4c", 0.3241, 0, 0.4346], ["Rh", "2a", 0, 0, 0.3461], ["Ir", "2b", 0.5, 0, 0.8294]], "relaxed_in": "r²SCAN+rVV10", "starting_structure": "a calculated one from the Open Quantum Materials Database"}, "ground_state": {"method": "r²SCAN+rVV10", "program": "dft", "energy_above_hull_meV_per_atom": 31, "magnetic_order": "none"}, "notes_on_the_results": {"notes": ["The plasma frequency is 3.08 eV along b, 2.46 along c and 2.05 along a, with a root mean square of 2.57. On their own k-mesh, these sums have 0.63 states per eV and atom at the Fermi level.", "The resistivity times λ is 20.7 × 10⁻¹⁶ Ω m² along b, 33.0 along c and 45.3 along a, with a harmonic mean of 29.8."]}, "run_times": {"this_property": ["r²SCAN+rVV10 single point with band energies, 5 runs (8 atoms, 162 k-points): from 16 s (bands at 66 k-points) to 31 s (bands at 320 k-points) on 16 vCPUs, summing to 1.9 min.", "BoltzTraP2, band interpolation and Boltzmann transport, 3 runs (8 atoms, 4 bands): from 2 s (66 irreducible k-points) to 2 s (344 irreducible k-points) on 4 vCPUs (AMD EPYC), summing to 6 s.", "Together these used 31 vCPU-minutes."]}}